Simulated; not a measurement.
{"reaction": "GeMe4 + H2S → GeMe3(SH) + CH4", "what": "Exchange of Me in tetramethylgermane with H2S, in the gas", "ligands": {"Me": "methyl", "SH": "sulfanyl"}, "about": "Each species is calculated as one uncharged molecule in vacuum, in its lowest form found, whatever its form in a real solid, liquid or vapour. Molecules are chosen to fill series, and some have never been made.", "series": ["Exchange of Me in MMe4 with H2S, in the gas", "Exchange of X in GeX4 with H2S, in the gas", "Exchange of Me in GeMe4 with a co-reactant, in the gas"], "method": {"program": "The DFT code, in Gaussian basis sets, with all electrons and scalar relativity (X2C).", "structures": "Shapes, conformers and spins were searched with the learned potential OrbMol-v2. The lowest few of each spin were then relaxed in PBE0-D3(BJ), which also gave the harmonic vibrations. That used x2c-TZVPPall on C and H, and the energies' basis on other atoms.", "energies": "Single points on those structures, each with a search for lower electronic states, in x2c-TZVPPall (quadruple zeta from K on) with added diffuse functions, and with no counterpoise correction. Open shells are unrestricted, and so is a singlet where that lowers it. Each species has the spin that is lowest in ωB97M-V, which is the main method. ωB97M(2) is a double hybrid.", "CCSD(T)": "On restricted Hartree–Fock orbitals, in x2c-TZVPPall, plus MP2's change on going to x2c-QZVPPall with added diffuse functions. Hf to Hg instead have cc-pwCVTZ-PP and cc-pwCVQZ-PP, with core potentials. The valence is correlated, with any shells just under it, and the rest is frozen. It isn't extrapolated to a complete basis.", "thermal_terms": "An ideal gas at 1 bar, of rigid rotors with PBE0-D3(BJ)'s unscaled harmonic vibrations. The entropy of modes under about 100 cm⁻¹ is damped by Grimme's formula. Only one conformer counts, so entropies and free energies of floppy molecules are rough. All the methods share these terms, and the spin–orbit shift.", "charges_and_bond_orders": "Intrinsic charges and spin populations come from the DFT code's own form of intrinsic atomic orbitals, and bond orders are Wiberg–Mayer indices in similar orbitals.", "spin_orbit_coupling": "Only degenerate radicals' first-order lowering is counted, from their PBE0 orbitals, or for a free atom from the DFT code's built-in PBE atom."}, "check_against_measurements": "This reaction counts as unchecked, as the check had too few cases like it. On 30 measured exchange enthalpies (nearly all the mean, per ligand, of replacing all of a centre's halides, methyls or hydrides with HF or water), ωB97M-V is off by a mean of 5 kJ/mol (11%), and passes the marks that were set beforehand.", "check_of_the_search": "Of 139 random reactions that were searched again, with 2.5 times the effort and other random starts, 0 of 263 species and 2 of 32 saddles came out over 4 kJ/mol lower. The largest fall in a barrier was 41 kJ/mol (13%). The reaction enthalpies moved by a mean of 0.1 kJ/mol (0.04%). That leaves out 1 whose repeat hadn't ended.", "products_less_reactants": {"enthalpy_at_298_K_kJ_per_mol": {"ωB97M-V": -68.4, "PBE0-D3(BJ)": -72.6, "r²SCAN-D4": -74.0, "ωB97M(2)": -69.7, "CCSD(T)": -67.5}, "agreement": "The 5 values agree on its sign. They span 7 kJ/mol, or 10% of ωB97M-V's.", "its_parts_kJ_per_mol": {"ωB97M-V electronic energy": -75.9, "spin–orbit shift": 0.0, "PBE0-D3(BJ) zero-point energy": 7.1, "heating to 298 K": 0.4}, "PBE0-D3(BJ)_entropy_at_298_K_J_per_mol_K": 9, "ωB97M-V_Gibbs_energy_at_1_bar_kJ_per_mol": {"298 K": -71, "500 K": -73, "700 K": -74}, "D3(BJ)_dispersion's_part_of_PBE0's_value_kJ_per_mol": -1.3}, "barrier": {"path": "One step, in the reactant's spin, in which one molecule of the co-reactant binds to the centre, and passes a hydrogen to the leaving ligand's donor atom. No other mechanism was searched, and one may be faster. Any complex of the two reactants isn't calculated here. Where a Lewis acid meets a base such as NH3 or H2O, the barrier from their complex can be higher by 100 kJ/mol or more.", "search": "It's the lowest found in 16 tries with the learned potential OrbMol-v2, refined in PBE0-D3(BJ). Only the potential's own saddle, which lies close by, was followed downhill to both sides.", "check_against_measurements": "This kind of step is unchecked, as the check had no such case. A check on 9 measured activation energies (of β-hydride elimination from alkyls of B, Al and Ga, and of the decay of SiH4, Si2H6 and GeH4) missed its marks, as only 5 gave a saddle in PBE0. With ωB97M-V added for such saddles, 9 of the same cases give one, and ωB97M-V is off by a mean of 10 kJ/mol (6.3%), and most on Si2H6, whose saddle lies under its products. Its changes between like molecules are 83% off, and too few are clear for a verdict.", "from_the_separate_reactants_to_the_saddle_without_tunnelling": {"enthalpy_at_298_K_kJ_per_mol": {"ωB97M-V": 204.3, "PBE0-D3(BJ)": 187.7, "r²SCAN-D4": 184.7, "ωB97M(2)": 212.0, "CCSD(T)": 213.7}, "agreement": "The 5 values agree on its sign. They span 29 kJ/mol, or 14% of ωB97M-V's.", "its_parts_kJ_per_mol": {"ωB97M-V electronic energy": 206.6, "spin–orbit shift": 0.0, "PBE0-D3(BJ) zero-point energy": 1.4, "heating to 298 K": -3.7}, "PBE0-D3(BJ)_entropy_at_298_K_J_per_mol_K": -133, "ωB97M-V_Gibbs_energy_at_1_bar_kJ_per_mol": {"298 K": 244, "500 K": 271, "700 K": 297}, "D3(BJ)_dispersion's_part_of_PBE0's_value_kJ_per_mol": -14.2}, "saddle_in_PBE0-D3(BJ)": {"imaginary_wavenumber_cm⁻¹": 638, "breaking": [{"bond": "S–H", "length_Å": 1.911, "order": 0.24}, {"bond": "Ge–C", "length_Å": 2.319, "order": 0.32}], "forming": [{"bond": "C–H", "length_Å": 1.251, "order": 0.54}, {"bond": "Ge–S", "length_Å": 2.931, "order": 0.18}], "moving_hydrogen's_intrinsic_charge_e": 0.21, "centre's_intrinsic_charge_e": 1.14, "atoms_Å": "Ge 0.000 0.000 0.000; C -0.932 -1.171 1.221; H -1.903 -0.736 1.467; H -0.348 -1.277 2.134; H -1.037 -2.152 0.764; C -0.642 1.825 0.345; H -0.602 2.082 1.403; H -0.089 2.569 -0.228; H -1.688 1.854 0.025; C 2.054 0.687 0.830; H 1.596 0.981 1.772; H 2.125 1.523 0.138; H 3.067 0.337 1.046; C 0.066 -0.244 -1.914; H -0.578 0.490 -2.400; H -0.240 -1.260 -2.155; H 1.092 -0.110 -2.257; S 1.835 -2.273 -0.231; H 1.858 -0.459 0.369; H 1.826 -2.698 1.043"}}, "rates": {"method": "Transition-state theory for this one path, with no tunnelling or recrossing, for a free precursor molecule in 100 Pa of the co-reactant. It's capped where the step or its reverse would outrun the collisions of hard spheres 5 Å across. Where the two bind by over about 90 kJ/mol, most of the precursor can be held as their complex, and reacts more slowly than this. It's the forward rate alone, in the high-pressure limit, so a small molecule at a reactor's pressure can be far slower, and a surface far faster. The rates aren't checked against measurements, and an error of 10 kJ/mol changes one 8-fold at 300 °C. The methods share their entropies, whose error can be tenfold too, and isn't in the spread.", "200 °C": {"log10_of_the_rate_per_s": {"ωB97M-V": -19.5, "PBE0-D3(BJ)": -17.7, "r²SCAN-D4": -17.4, "ωB97M(2)": -20.4, "CCSD(T)": -20.6}, "spread_across_methods_in_powers_of_ten": 3.2, "in_ωB97M-V": {"set_by": "the saddle", "ΔH_kJ_per_mol": 205, "log10_of_the_prefactor_of_exp(−ΔH/RT)_per_s": 3.1}}, "300 °C": {"log10_of_the_rate_per_s": {"ωB97M-V": -15.5, "PBE0-D3(BJ)": -14.0, "r²SCAN-D4": -13.7, "ωB97M(2)": -16.2, "CCSD(T)": -16.4}, "spread_across_methods_in_powers_of_ten": 2.6, "in_ωB97M-V": {"set_by": "the saddle", "ΔH_kJ_per_mol": 206, "log10_of_the_prefactor_of_exp(−ΔH/RT)_per_s": 3.3}}, "400 °C": {"log10_of_the_rate_per_s": {"ωB97M-V": -12.6, "PBE0-D3(BJ)": -11.4, "r²SCAN-D4": -11.1, "ωB97M(2)": -13.2, "CCSD(T)": -13.4}, "spread_across_methods_in_powers_of_ten": 2.3, "in_ωB97M-V": {"set_by": "the saddle", "ΔH_kJ_per_mol": 207, "log10_of_the_prefactor_of_exp(−ΔH/RT)_per_s": 3.4}}}, "species": [{"species": "GeMe4", "name": "tetramethylgermane", "formula": "C4H12Ge", "spin": "singlet", "starts_relaxed": {"by the learned potential": 16, "by DFT, until clearly higher": 1}, "in_PBE0-D3(BJ)": {"bonds_to_the_centre": [{"ligand": "Me", "count": 4, "distances_Å": {"Ge–C": 1.952}, "bond_order": 0.91, "relaxed_force_constant_N_per_m": 257, "ligand's_intrinsic_charge_e": -0.26}], "angles_degrees": {"C–Ge–C": [109]}, "centre's_charge_e": {"intrinsic": 1.03, "Bader": 1.61}, "dipole_moment_D": 0.0, "highest_filled_level_eV": -8.04, "orbital_gap_eV": 7.77, "zero_point_energy_kJ_per_mol": 383.7, "entropy_at_298_K_J_per_mol_K": 376, "strongest_harmonic_infrared_bands_[cm⁻¹,km/mol]": [[607, 85], [839, 205], [1258, 52], [3053, 42], [3143, 88]], "atoms_Å": "Ge 0.000 0.000 0.000; C -0.846 -1.378 1.094; H -1.859 -1.577 0.743; H -0.900 -1.059 2.136; H -0.277 -2.307 1.048; C -1.043 1.646 0.105; H -1.100 1.998 1.136; H -0.585 2.429 -0.500; H -2.059 1.482 -0.258; C 1.809 0.332 0.656; H 1.784 0.671 1.692; H 2.300 1.100 0.055; H 2.408 -0.578 0.606; C 0.081 -0.601 -1.855; H -0.921 -0.793 -2.240; H 0.662 -1.522 -1.935; H 0.551 0.157 -2.483"}}, {"species": "H2S", "name": "hydrogen sulfide", "formula": "H2S", "smiles": "S", "spin": "singlet"}, {"species": "GeMe3(SH)", "name": "trimethyl(sulfanyl)germane", "formula": "C3H10GeS", "spin": "singlet", "starts_relaxed": {"by the learned potential": 24, "by DFT, until clearly higher": 2}, "in_PBE0-D3(BJ)": {"bonds_to_the_centre": [{"ligand": "Me", "count": 3, "distances_Å": {"Ge–C": 1.946}, "bond_order": 0.9, "relaxed_force_constant_N_per_m": 259, "ligand's_intrinsic_charge_e": -0.24}, {"ligand": "SH", "count": 1, "distances_Å": {"Ge–S": 2.242}, "bond_order": 0.92, "relaxed_force_constant_N_per_m": 198, "ligand's_intrinsic_charge_e": -0.26}], "angles_degrees": {"C–Ge–C": [111, 112], "C–Ge–S": [104, 109]}, "centre's_charge_e": {"intrinsic": 0.97, "Bader": 1.59}, "dipole_moment_D": 2.18, "highest_filled_level_eV": -6.87, "orbital_gap_eV": 6.48, "zero_point_energy_kJ_per_mol": 313.2, "entropy_at_298_K_J_per_mol_K": 404, "strongest_harmonic_infrared_bands_[cm⁻¹,km/mol]": [[382, 32], [615, 48], [847, 154], [1259, 33], [3057, 20]], "atoms_Å": "Ge 0.000 0.000 0.000; C 0.243 0.339 1.901; H -0.628 -0.008 2.456; H 1.124 -0.187 2.269; H 0.376 1.408 2.077; C 1.565 0.559 -1.012; H 1.723 1.632 -0.893; H 1.427 0.335 -2.069; H 2.452 0.034 -0.657; C -1.621 0.832 -0.675; H -2.488 0.475 -0.118; H -1.555 1.915 -0.565; H -1.758 0.595 -1.730; S -0.333 -2.195 -0.316; H 0.846 -2.560 0.211"}}, {"species": "CH4", "name": "methane", "formula": "CH4", "smiles": "C", "spin": "singlet"}], "run_times": ["search over shapes, conformers and spins, with the learned potential OrbMol-v2, 4 runs (3 to 17 atoms): 17 to 67 s each on 4 vCPUs (AMD EPYC).", "PBE0-D3(BJ) relaxations and vibrations, in the DFT code, 2 runs (15 to 17 atoms): 48 to 130 s each on 8 vCPUs (AMD EPYC).", "single points in four functionals, with PBE0's charges and bond orders, in the DFT code, 3 runs (15 to 20 atoms): 53 to 110 s each on 8 vCPUs (AMD EPYC).", "PBE0-D3(BJ) relaxations and vibrations, in the DFT code, 2 runs (3 to 5 atoms): 7 to 8 s each on 4 vCPUs (AMD EPYC).", "single points in four functionals, with PBE0's charges and bond orders, in the DFT code, 2 runs (3 to 5 atoms): 10 to 14 s each on 4 vCPUs (AMD EPYC).", "CCSD(T) in a triple-zeta basis, and MP2 in a quadruple-zeta one, in the DFT code, 3 runs (15 to 20 atoms): 56 to 320 s each on 16 vCPUs (AMD EPYC).", "CCSD(T) in a triple-zeta basis, and MP2 in a quadruple-zeta one, in the DFT code, 2 runs (3 to 5 atoms): 5 to 7 s each on 4 vCPUs (AMD EPYC).", "search for the saddle point, with the learned potential OrbMol-v2 (20 atoms): 436 s on 4 vCPUs (AMD EPYC).", "PBE0-D3(BJ) saddle search and vibrations, in the DFT code (20 atoms): 105 s on 8 vCPUs (AMD EPYC)."]}